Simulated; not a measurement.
{"formula": "Cd3TeS2", "space_group": "Fdd2", "property": "point defect", "of": {"defect": "Te vacancy"}, "method": {"name": "HSE06 supercell at one k-point, with the atoms held where r²SCAN+rVV10 left them after a search in PBEsol, and corrected for its size", "program": "VASP 6.6.1, with our DFT code for the band gap and the permittivities, and pydefect 0.10.1 for the correction", "known_error": "Seven anion vacancies' levels were 0.5 eV from measured ones on average."}, "notes": ["Charges from +2 to 0 were calculated, in a supercell of 72 atoms whose images lie 12.1 Å apart. There, at one mean-value k-point, away from Γ, VASP relaxed seven defect structures with PBEsol, and then, with r²SCAN+rVV10, the best at each charge that the defect held. A relaxation stops, often at its first step in the second functional, once it is predicted to gain under 4 meV more in the first or 8 meV in the second, and that gain is counted. One that runs out of steps may have up to 50 meV left. The size correction (after Kumagai and Oba) uses a static permittivity of 9.8 to 9.9 by axis.", "The remaining notes are on the crystal's structure and ground state.", "Without spin–orbit coupling, a narrow gap in r²SCAN+rVV10 of a compound of Sb, Te, Hg or Tl can be too wide as well as too narrow."], "caution": "Some of these results are doubtful; see the notes after them.", "structure": {"cell": {"a": 8.579, "b": 25.74, "c": 12.114}, "sites": [["Cd", "16b", 0.0005, 0.2406, 0], ["Cd", "16b", 0.0184, 0.4186, 0.5164], ["Cd", "16b", 0.0182, 0.0783, 0.511], ["Te", "16b", 0.0017, 0.3295, 0.1331], ["S", "8a", 0, 0, 0.1355], ["S", "8a", 0, 0, 0.6361], ["S", "16b", 0.0006, 0.164, 0.1334]], "relaxed_in": "r²SCAN+rVV10", "starting_structure": "a calculated one from the Alexandria database"}, "values": {"host_band_gap_eV": 1.67, "stable_charges": [2, 0], "further_charges_may_be_stable": true, "transition_levels": [{"charges": "+2/0", "above_valence_band_eV": 1.1, "below_conduction_band_eV": 0.57}]}, "ground_state": {"method": "r²SCAN+rVV10", "program": "our DFT code", "energy_above_hull_meV_per_atom": 23, "magnetic_order": "none"}, "notes_on_the_results": {"notes": ["VASP then ran HSE06 on four of the defect's structures and on the perfect cell, with the atoms held. Those are the states that were stable in r²SCAN or might become so, and the hybrid hasn't tested any other charge. The valence-band top is the perfect cell's highest level, moved by r²SCAN's step from its k-point to the true top, and the gap of 1.7 eV is HSE06's by our DFT code. These values leave out spin–orbit coupling, which narrows the ground state's gap by 0.10 eV.", "As the Fermi level rises through the gap, the defect's charge goes from +2 to 0. (+2/0) lies 1.10 eV above the valence-band top and 0.57 eV below the conduction-band bottom. It takes more than one electron at once (negative U), and there the charge +1 lies 0.47 eV higher. No negative state was found to be stable in the gap.", "Counting from the valence-band top, the study from r²SCAN+rVV10's energies, in the same gap, has (+2/0) at 0.86 eV.", "At a charge of +2, its 4 nearest Cd (at first 2.80 Å away) move about 0.5 Å outwards. At a charge of 0, its 4 nearest Cd (at first 2.80 Å away) move by up to 0.4 Å outwards and 0.9 Å inwards.", "No run was made at a negative charge, since the search stops where PBEsol shows no level of the defect's own for more electrons, so such a state isn't ruled out."]}, "run_times": {"this_property": ["Our DFT code, r²SCAN single point (24 atoms, 15 k-points): 34 s on 4 vCPUs (AMD EPYC).", "Our DFT code, r²SCAN single point (24 atoms, 75 k-points): 25 s on 16 vCPUs (AMD EPYC).", "Our DFT code, r²SCAN single point with band energies (24 atoms, 15 k-points, bands at 33 k-points): 31 s on 16 vCPUs (AMD EPYC).", "Our DFT code, r²SCAN single point with band energies (24 atoms, 15 k-points, bands at 4 k-points): 37 s on 4 vCPUs (AMD EPYC).", "Our DFT code, HSE06 single point (24 atoms, 32 k-points): 5.4 min on 32 vCPUs (AMD EPYC).", "Our DFT code, r²SCAN single point with band energies (24 atoms, 32 k-points, bands at 4 k-points): 42 s on 4 vCPUs (AMD EPYC).", "Our DFT code, r²SCAN DFPT Γ-point phonons, permittivity and Born charges with their ground state (24 atoms, 48 k-points, further k-points of its own for the field's response): 7.0 min on 16 vCPUs (AMD EPYC).", "pydefect, finite-size charge corrections, 12 runs: 2 to 7 s each on 4 vCPUs, summing to 33 s.", "Its runs, timed or not, include those on the perfect crystal, and the semilocal search for the defect's structures."]}}